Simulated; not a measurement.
{"formula": "LiCaUF8", "space_group": "I-4", "property": "band gap", "method": {"name": "HSE06, without phonons or spin–orbit coupling", "program": "dft", "known_error": "We have no test on such magnets, and in our tests on four magnetic dioxides of actinides HSE06 missed the measured gap by 0.3 eV on average."}, "notes": ["Spin–orbit coupling, which is left out, splits a partly filled f shell, and may change this gap markedly.", "Coordinates of k are in the reciprocal axes of the conventional cell.", "The remaining notes are on the crystal's structure and ground state.", "The ground state's moments on uranium are the spins alone, without the orbital moments that spin–orbit coupling brings. The real moments on uranium, and their order, may be quite different, or they may vanish.", "r²SCAN+U can choose the wrong magnetic order, or give one to a crystal that really has none."], "caution": "The crystal's structure or ground state is in some doubt; see the notes after the results.", "structure": {"cell": {"a": 5.246, "c": 10.842}, "sites": [["Li", "2a", 0, 0, 0], ["Ca", "2c", 0, 0.5, 0.25], ["U", "2b", 0, 0, 0.5], ["F", "8g", 0.1654, 0.2027, 0.6556], ["F", "8g", 0.1743, 0.722, 0.0738]], "relaxed_in": "r²SCAN+U (U = 1 eV on uranium)", "starting_structure": "a calculated one from the Materials Project"}, "values": {"band_gap_eV": 3.48, "gap_type": "direct", "valence_top_at": "zone-boundary point k = (0.5, 0.5, 0)", "conduction_bottom_at": "zone-boundary point k = (0.5, 0.5, 0)", "least_direct_gap_eV": 3.48, "band_gap_with_spin_orbit_eV": null, "sizes_of_the_largest_moments_within_atomic_spheres_μB": {"U": 0.87}}, "ground_state": {"method": "r²SCAN+U", "program": "dft", "energy_above_hull_meV_per_atom": 56, "band_gap_eV": 1.77, "band_gap_with_spin_orbit_eV": 1.57, "magnetic_order": "ferromagnetic", "kind_of_order_is_decided_in_this_method": false}, "notes_on_the_results": {"notes": ["Both edges belong to the majority spin.", "The conduction bands are as low at the zone-boundary point k = (0.5, 0.5, 0.5), to within 0.01 eV.", "HSE06 with spin–orbit coupling isn't set up here for magnets. The change that the coupling makes in r²SCAN+U would leave a gap of 3.28 eV, but what it does to this partly filled shell there needn't hold in HSE06.", "The remaining notes are on the crystal's structure and ground state.", "The magnetic order is undecided, since the lowest states are too close to rank with confidence."]}, "run_times": {"this_property": ["HSE06 single point, 2 runs (11 atoms, 4×4×4 k-mesh, spin-polarised): 44 to 56 s each on 16 vCPUs.", "PBEsol+U single point, 2 runs (11 atoms, 16 k-points, spin-polarised): 4 to 5 s each on 4 vCPUs (Intel Xeon).", "PBEsol+U search for the lowest filling of the orbitals (11 atoms, 16 k-points, spin-polarised, light settings): 12 s on 4 vCPUs (Intel Xeon).", "Together these used 28 vCPU-minutes."]}}